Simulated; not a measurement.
{"series": "surface segregation, as the face changes (dopant: Sn; crystal: Si; cover: Cl)", "what_changes": "the face", "about": "These values are gathered from the members' own records, and the series may have further members that aren't given here. A pair of members is compared in the methods that have both. The methods disagree on it if two put it in opposite orders, each by more than any stated margin, and it's otherwise too close to tell if one is within that margin. Signs are counted likewise. A percentage is null where the mean size is within the margin. Agreement between methods doesn't show that they're right.", "quantities": [{"quantity": "the segregation energy from a deep layer to the lowest site in the outermost layer of the atoms that it replaces, with any cover left in place, in eV", "methods_and_checks": ["Plane-wave PAW DFT on slabs in the DFT code, with no zero-point terms. The structures were relaxed with r²SCAN+rVV10, and any other method is a single point on those. This sort of step missed our check against measurements. Against 6 measured segregation enthalpies on Si(001) and Ge(001), r²SCAN+rVV10 was off by 0.29 eV on average (53% of their mean size), and too low in 4. On the same structures the error was 0.30 eV (53%) in HSE06-D3(BJ), 0.26 eV (47%) in rev-vdW-DF2, 0.28 eV (51%) in RPBE. Of 9 differences over 0.3 eV between those cases, r²SCAN+rVV10 had the right sign in 8, and was off by 0.39 eV (72%) on average. The references are all one laboratory's, from growth that may not have reached equilibrium, and no compound was checked. RPBE has no dispersion term, so can put a state that dispersion binds, as it does a large adsorbed molecule, far too high. The methods' agreement is therefore also counted without it. "], "members": [{"member": "(001)-2×1", "r²SCAN+rVV10": -0.1, "HSE06-D3(BJ)": -0.05, "rev-vdW-DF2": -0.12, "RPBE": -0.15, "ωB97M-V": -0.01}, {"member": "(110)", "r²SCAN+rVV10": 0.18, "HSE06-D3(BJ)": 0.27, "rev-vdW-DF2": 0.13, "RPBE": 0.13, "ωB97M-V": 0.26}], "agreement": {"margin": 0.03, "all methods but RPBE": {"on_each_member's_sign": {"agree": 1, "disagree": 0, "too_close_to_tell": 1}, "on_each_pair's_order": {"agree": 1, "disagree": 0}}, "all methods": {"on_each_member's_sign": {"agree": 1, "disagree": 0, "too_close_to_tell": 1}, "on_each_pair's_order": {"agree": 1, "disagree": 0}}, "HSE06-D3(BJ) against r²SCAN+rVV10": {"on_each_member's_sign": {"agree": 2, "disagree": 0}, "on_each_pair's_order": {"agree": 1, "disagree": 0}, "mean_difference": 0.07, "mean_absolute_difference_as_percent_of_the_mean_size": 50.0, "mean_absolute_difference_in_changes_between_members_as_percent_of_their_mean_size": 14.3}, "rev-vdW-DF2 against r²SCAN+rVV10": {"on_each_member's_sign": {"agree": 2, "disagree": 0}, "on_each_pair's_order": {"agree": 1, "disagree": 0}, "mean_difference": -0.035, "mean_absolute_difference_as_percent_of_the_mean_size": 25.0, "mean_absolute_difference_in_changes_between_members_as_percent_of_their_mean_size": 10.7}, "ωB97M-V against r²SCAN+rVV10": {"on_each_member's_sign": {"agree": 1, "disagree": 0, "too_close_to_tell": 1}, "on_each_pair's_order": {"agree": 1, "disagree": 0}, "mean_difference": 0.085, "mean_absolute_difference_as_percent_of_the_mean_size": 60.7, "mean_absolute_difference_in_changes_between_members_as_percent_of_their_mean_size": 3.6}, "RPBE against r²SCAN+rVV10": {"on_each_member's_sign": {"agree": 2, "disagree": 0}, "on_each_pair's_order": {"agree": 1, "disagree": 0}, "mean_difference": -0.05, "mean_absolute_difference_as_percent_of_the_mean_size": 35.7, "mean_absolute_difference_in_changes_between_members_as_percent_of_their_mean_size": 0.0}}}, {"quantity": "the segregation energy from a deep layer to the lowest site in the second outermost layer of the atoms that it replaces, with any cover left in place, in eV", "methods_and_checks": ["Plane-wave PAW DFT on slabs in the DFT code, with no zero-point terms. The structures were relaxed with r²SCAN+rVV10, and any other method is a single point on those. This sort of step missed our check against measurements. Against 6 measured segregation enthalpies on Si(001) and Ge(001), r²SCAN+rVV10 was off by 0.29 eV on average (53% of their mean size), and too low in 4. On the same structures the error was 0.30 eV (53%) in HSE06-D3(BJ), 0.26 eV (47%) in rev-vdW-DF2, 0.28 eV (51%) in RPBE. Of 9 differences over 0.3 eV between those cases, r²SCAN+rVV10 had the right sign in 8, and was off by 0.39 eV (72%) on average. The references are all one laboratory's, from growth that may not have reached equilibrium, and no compound was checked. RPBE has no dispersion term, so can put a state that dispersion binds, as it does a large adsorbed molecule, far too high. The methods' agreement is therefore also counted without it. "], "members": [{"member": "(001)-2×1", "r²SCAN+rVV10": -0.11, "HSE06-D3(BJ)": -0.09, "rev-vdW-DF2": -0.12, "RPBE": -0.09, "ωB97M-V": -0.1}, {"member": "(110)", "r²SCAN+rVV10": -0.05, "HSE06-D3(BJ)": 0.02, "rev-vdW-DF2": -0.08, "RPBE": -0.04, "ωB97M-V": -0.05}], "agreement": {"margin": 0.03, "all methods but RPBE": {"on_each_member's_sign": {"agree": 1, "disagree": 0, "too_close_to_tell": 1}, "on_each_pair's_order": {"agree": 1, "disagree": 0}}, "all methods": {"on_each_member's_sign": {"agree": 1, "disagree": 0, "too_close_to_tell": 1}, "on_each_pair's_order": {"agree": 1, "disagree": 0}}, "HSE06-D3(BJ) against r²SCAN+rVV10": {"on_each_member's_sign": {"agree": 1, "disagree": 0, "too_close_to_tell": 1}, "on_each_pair's_order": {"agree": 1, "disagree": 0}, "mean_difference": 0.045, "mean_absolute_difference_as_percent_of_the_mean_size": 56.3, "mean_absolute_difference_in_changes_between_members_as_percent_of_their_mean_size": 83.3}, "rev-vdW-DF2 against r²SCAN+rVV10": {"on_each_member's_sign": {"agree": 2, "disagree": 0}, "on_each_pair's_order": {"agree": 1, "disagree": 0}, "mean_difference": -0.02, "mean_absolute_difference_as_percent_of_the_mean_size": 25.0, "mean_absolute_difference_in_changes_between_members_as_percent_of_their_mean_size": 33.3}, "ωB97M-V against r²SCAN+rVV10": {"on_each_member's_sign": {"agree": 2, "disagree": 0}, "on_each_pair's_order": {"agree": 1, "disagree": 0}, "mean_difference": 0.005, "mean_absolute_difference_as_percent_of_the_mean_size": 6.2, "mean_absolute_difference_in_changes_between_members_as_percent_of_their_mean_size": 16.7}, "RPBE against r²SCAN+rVV10": {"on_each_member's_sign": {"agree": 2, "disagree": 0}, "on_each_pair's_order": {"agree": 1, "disagree": 0}, "mean_difference": 0.015, "mean_absolute_difference_as_percent_of_the_mean_size": 18.8, "mean_absolute_difference_in_changes_between_members_as_percent_of_their_mean_size": 16.7}}}]}